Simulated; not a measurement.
{"formula": "Cs2KCd2Br7", "space_group": "I4/mmm", "property": "refractive index and optical absorption", "method": {"name": "r²SCAN+rVV10 by independent particles, moved to HSE06's gap, without excitons, local fields, phonons or spin–orbit coupling", "program": "dft", "known_error": "In our tests on 54 crystals with direct gaps over 1.2 eV, it missed the refractive index measured below the gap by 3% on average, while Abbe numbers were about a quarter too high, and absorption near the edge was often only half the measured."}, "notes": ["The onsets share the error of HSE06's gap. In our tests on 31 oxides and halides of Zn, Cd, Ga, In, Ge, Sn or Sb, HSE06's gap was nearly always narrower than the measured one, by 0.55 eV on average.", "The remaining notes are on the crystal's structure and ground state.", "The gap of a halide in r²SCAN+rVV10 is typically 25 to 35% too narrow, by our tests."], "caution": "Some of these results are doubtful; see the notes after them.", "values": {"refractive_index_at_long_wavelengths": 1.83, "electronic_permittivity": 3.35, "refractive_index_at_589_nm": 1.89, "refractive_index_at_589_nm_by_polarisation": {"across c": 1.88, "along c": 1.89}, "birefringence_at_long_wavelengths": 0.006, "birefringence_at_589_nm": 0.004, "abbe_number": 18, "onset_of_direct_absorption_at_1_per_μm_eV": 3.17, "onset_above_band_gap_eV": 0.47, "onset_of_direct_absorption_at_10_per_μm_eV": 4.93, "direct_absorption_at_589_nm_per_μm": 0, "efficiency_of_an_ideal_solar_cell_0.5_μm_thick_by_direct_absorption_percent": 2.4}, "structure": {"cell": {"a": 5.475, "c": 28.164}, "sites": [["Cs", "4e", 0, 0, 0.1784], ["K", "2a", 0, 0, 0], ["Cd", "4e", 0, 0, 0.4014], ["Br", "2b", 0, 0, 0.5], ["Br", "4e", 0, 0, 0.3056], ["Br", "8g", 0, 0.5, 0.0901]], "relaxed_in": "r²SCAN+rVV10", "starting_structure": "a calculated one from the Alexandria database"}, "ground_state": {"method": "r²SCAN+rVV10", "program": "dft", "energy_above_hull_meV_per_atom": 40, "magnetic_order": "none"}, "notes_on_the_results": {"notes": ["Every transition is moved up by 0.59 eV, which makes the least direct gap 3.16 eV, as in HSE06. The band gap in HSE06 is 2.70 eV, and without phonons nothing is absorbed between the two.", "The transition across r²SCAN+rVV10's least direct gap, at Γ, is allowed: its Kane energy 2|p|²/m is 1.89 eV, as a mean over polarisations (2.8 across c and 0.00 along c). That is summed over the 2 transitions within about 0.03 eV of the lowest. Another strong transition lies only 0.15 eV higher, and isn't counted.", "Some polarisation reaches 1 per μm at 3.16 eV, and at 3.31 eV all of them do, a spread of 0.15 eV. By axis, it is first reached at 3.16 eV across c and 3.31 eV along c.", "Up to 10 eV, the mean ε₂, smoothed by 0.1 eV, has peaks of 0.67 at 3.7 eV, 3.1 at 6.6 eV and 4.1 at 8.7 eV.", "Sunlight (AM1.5G) offers 4.0 mA/cm² above the band gap of 2.70 eV, of which a film 500 nm thick on a mirror, with no reflection at its front, absorbs 1.1 by direct transitions. With only the radiative loss of a perfect absorber with that gap, a film's efficiency would be 2.4%. With so indirect a gap a real film also absorbs with a phonon's help, as silicon does, and could be far more efficient.", "Spin–orbit coupling, which is left out, narrows the band gap by 0.07 eV, and may move the onsets by as much."]}, "run_times": {"this_property": ["HSE06 single point with band energies (12 atoms, 25 k-points, bands at 5 k-points): 23 s on 16 vCPUs (Intel Xeon).", "r²SCAN+rVV10 single point with independent-particle optics (12 atoms, 49 k-points, 130 bands, k·p interpolation between the k-points): 50 s on 4 vCPUs (Intel Xeon).", "r²SCAN+rVV10 single point with independent-particle optics (12 atoms, 49 k-points, 1 k-point for the optics, 30 empty bands): 25 s on 4 vCPUs (Intel Xeon).", "Together these used 11 vCPU-minutes."]}}